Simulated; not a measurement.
{"formula": "ZrIrSn", "space_group": "P-62c", "property": "formation and cohesive energy", "units": {"formation energy": "eV per atom", "cohesive energy": "eV per atom"}, "notes": ["These energies are for 0 K, without zero-point motion, and without spin–orbit coupling unless their method names it.", "The starting structure is a calculated one from the Materials Project, with 18 atoms in the primitive cell.", "A method without structure_from relaxed the crystal itself. Its time sums all of its runs on this crystal, with any search of magnetic orders. A method with structure_from starts from that ground state, whose runs its time leaves out, and so does one with relaxed_again_from, which then relaxes the crystal by its own method. Runs on elements and free atoms, which many crystals share, are mostly left out too. Machines differ, so like runs' times can differ severalfold. K-points are counted before symmetry."], "notes_on_several_methods": [{"methods": ["r²SCAN", "r²SCAN+D3", "r²SCAN+D4", "r²SCAN, corrected for spin–orbit coupling"], "note": "r²SCAN puts grey tin, the reference for Sn, too far below white tin, so a metal's formation energy can be about 0.1 eV too high for each Sn atom."}], "calculated": {"learned potentials": [{"method": "MACE-MPA-0 (a learned potential that was trained on PBE), at its own relaxed structure and not DFT's", "program": "UPET 0.3.1; MACE 0.3.16; ASE 3.30", "values": {"formation energy": -0.746}, "vCPU_hours": 0.53, "longest_run": "The learned potentials MACE-MPA-0, PET-MAD, PET-OMat and PET-OMATPES, relaxation in each (8 atoms): 36 s on 4 vCPUs (AMD EPYC)", "time_is_shared_with": ["PET-MAD", "PET-OMATPES", "PET-OMat"]}, {"method": "PET-MAD (a learned potential that was trained on r²SCAN), at its own relaxed structure and not DFT's", "program": "UPET 0.3.1; MACE 0.3.16; ASE 3.30", "values": {"formation energy": -0.833}, "vCPU_hours": 0.53, "longest_run": "The learned potentials MACE-MPA-0, PET-MAD, PET-OMat and PET-OMATPES, relaxation in each (8 atoms): 36 s on 4 vCPUs (AMD EPYC)", "time_is_shared_with": ["PET-OMATPES", "PET-OMat", "MACE-MPA-0"]}, {"method": "PET-OMat (a learned potential that was trained on PBE), at its own relaxed structure and not DFT's", "program": "UPET 0.3.1; MACE 0.3.16; ASE 3.30", "values": {"formation energy": -0.754}, "vCPU_hours": 0.53, "longest_run": "The learned potentials MACE-MPA-0, PET-MAD, PET-OMat and PET-OMATPES, relaxation in each (8 atoms): 36 s on 4 vCPUs (AMD EPYC)", "time_is_shared_with": ["PET-MAD", "PET-OMATPES", "MACE-MPA-0"]}, {"method": "PET-OMATPES (a learned potential that was trained on r²SCAN), at its own relaxed structure and not DFT's", "program": "UPET 0.3.1; MACE 0.3.16; ASE 3.30", "values": {"formation energy": -0.841}, "vCPU_hours": 0.53, "longest_run": "The learned potentials MACE-MPA-0, PET-MAD, PET-OMat and PET-OMATPES, relaxation in each (8 atoms): 36 s on 4 vCPUs (AMD EPYC)", "time_is_shared_with": ["PET-MAD", "PET-OMat", "MACE-MPA-0"]}], "the local density approximation": [{"method": "LDA", "program": "our DFT code", "notes": ["Its PAW files were made for PBE, and in tests two programs' LDA formation energies typically differed by 0.01 eV per atom, and by 0.02 in oxides."], "values": {"formation energy": -0.79}, "vCPU_hours": 1.5, "longest_run": "Our DFT code, LDA single point (36 atoms, 108 k-points, spin-polarised, light settings): 2.5 min on 16 vCPUs (Intel Xeon)"}], "GGAs": [{"method": "BLYP", "program": "our DFT code", "values": {"formation energy": -0.66}, "vCPU_hours": 0.41, "longest_run": "Our DFT code, BLYP single point (18 atoms, 7×7×7 k-mesh): 41 s on 4 vCPUs (AMD EPYC)"}, {"method": "PBE", "program": "VASP 6.6.1", "values": {"formation energy": -0.746}}, {"method": "PBE", "program": "our DFT code", "values": {"formation energy": -0.742}, "vCPU_hours": 0.35, "longest_run": "Our DFT code, PBE single point (18 atoms, 7×7×7 k-mesh): 41 s on 4 vCPUs (AMD EPYC)"}, {"method": "PBEsol", "program": "our DFT code", "values": {"formation energy": -0.781}, "vCPU_hours": 1.2, "longest_run": "Our DFT code, PBEsol single point (36 atoms, 108 k-points, spin-polarised, light settings): 88 s on 16 vCPUs (Intel Xeon)"}, {"method": "PBEsol", "program": "VASP 6.6.1", "values": {"formation energy": -0.781}}, {"method": "revPBE", "program": "our DFT code", "values": {"formation energy": -0.723}, "vCPU_hours": 0.42, "longest_run": "Our DFT code, revPBE single point (18 atoms, 7×7×7 k-mesh): 38 s on 4 vCPUs (AMD EPYC)"}, {"method": "RPBE", "program": "our DFT code", "values": {"formation energy": -0.715}, "vCPU_hours": 0.35, "longest_run": "Our DFT code, RPBE single point (18 atoms, 7×7×7 k-mesh): 36 s on 4 vCPUs (AMD EPYC)"}], "GGAs with dispersion forces": [{"method": "BEEF-vdW", "program": "VASP 6.6.1", "values": {"formation energy": -0.71}}, {"method": "optB86b-vdW", "program": "VASP 6.6.1", "values": {"formation energy": -0.769}}, {"method": "optB88-vdW", "program": "VASP 6.6.1", "values": {"formation energy": -0.76}}, {"method": "PBE+D3", "program": "our DFT code", "values": {"formation energy": -0.784}, "vCPU_hours": 0.34, "longest_run": "Our DFT code, PBE+D3 single point (18 atoms, 7×7×7 k-mesh): 38 s on 4 vCPUs (AMD EPYC)"}, {"method": "rev-vdW-DF2", "program": "VASP 6.6.1", "values": {"formation energy": -0.764}}, {"method": "revPBE+D3", "program": "our DFT code", "values": {"formation energy": -0.796}, "vCPU_hours": 0.34, "longest_run": "Our DFT code, revPBE+D3 single point (18 atoms, 7×7×7 k-mesh): 39 s on 4 vCPUs (AMD EPYC)"}, {"method": "rVV10", "program": "VASP 6.6.1", "values": {"formation energy": -0.683}}, {"method": "vdW-DF-cx", "program": "VASP 6.6.1", "values": {"formation energy": -0.777}}, {"method": "vdW-DF2", "program": "VASP 6.6.1", "values": {"formation energy": -0.595}}, {"method": "vdW-DF3-opt2", "program": "VASP 6.6.1", "values": {"formation energy": -0.762}}, {"method": "BEEF-vdW, with its ensemble's spread", "program": "VASP 6.6.1", "relaxed_again_from": "r²SCAN", "uncertainty_of_the_calculation": {"formation energy": 0.13}, "values": {"formation energy": -0.71}}], "meta-GGAs": [{"method": "LAK", "program": "VASP 6.6.1", "values": {"formation energy": -0.797}}, {"method": "MS2", "program": "VASP 6.6.1", "values": {"formation energy": -0.826}}, {"method": "OFR2", "program": "VASP 6.6.1", "notes": ["In our tests this functional took one or more elements, which it isn't run on, to energies that seem too low by over 0.1 eV per atom. A compound could do the same."], "values": {"formation energy": -0.807}}, {"method": "r²SCAN", "program": "our DFT code", "values": {"formation energy": -0.832, "cohesive energy": 6.19}, "vCPU_hours": 0.52, "longest_run": "Our DFT code, r²SCAN single point (18 atoms, 5×5×5 k-mesh, spin-polarised, light settings): 39 s on 4 vCPUs (AMD EPYC)"}, {"method": "r²SCAN", "program": "VASP 6.6.1", "values": {"formation energy": -0.831, "cohesive energy": 6.16}}, {"method": "r²SCAN", "program": "ABINIT 10.8.3", "values": {"formation energy": -0.84}}, {"method": "r²SCAN+D3", "program": "our DFT code", "values": {"formation energy": -0.858}, "vCPU_hours": 0.74, "longest_run": "Our DFT code, r²SCAN+D3 single point with band energies (18 atoms, 162 k-points, bands at 80 k-points): 57 s on 16 vCPUs (Intel Xeon)"}, {"method": "r²SCAN+D4", "program": "our DFT code", "values": {"formation energy": -0.841}, "vCPU_hours": 0.49, "longest_run": "Our DFT code, r²SCAN+D4 single point with band energies (18 atoms, 162 k-points, bands at 80 k-points): 41 s on 16 vCPUs (Intel Xeon)"}, {"method": "r²SCAN+rVV10", "program": "our DFT code", "values": {"formation energy": -0.849, "cohesive energy": 6.53}, "vCPU_hours": 0.75, "longest_run": "Our DFT code, r²SCAN+rVV10 relaxation (18 atoms, 5×5×5 k-mesh, 6 steps): 53 s on 16 vCPUs (Intel Xeon)", "notes_on_the_results": {"notes": ["Its formation energy is from ω-Zr (space group P6/mmm, lower in r²SCAN+rVV10 than its usual form), fcc Ir (space group Fm-3m) and grey Sn (space group Fd-3m)."]}}, {"method": "SCAN", "program": "VASP 6.6.1", "values": {"formation energy": -0.942}}, {"method": "r²SCAN+rVV10, corrected for spin–orbit coupling", "program": "our DFT code", "structure_from": "r²SCAN+rVV10", "spin_orbit_shift_from": {"formation energy": "r²SCAN+rVV10+SOC in our DFT code", "cohesive energy": "r²SCAN+rVV10+SOC in our DFT code"}, "values": {"formation energy": -0.844}, "vCPU_hours": 0.25, "longest_run": "Our DFT code, r²SCAN+rVV10+SOC single point with density of states (18 atoms, 4×4×4 k-mesh, 8×8×8 k-mesh for the density of states): 56 s on 16 vCPUs (AMD EPYC)", "notes_on_the_results": {"notes": ["Its formation energy is from ω-Zr (space group P6/mmm, lower in r²SCAN+rVV10 than its usual form), fcc Ir (space group Fm-3m) and grey Sn (space group Fd-3m)."]}}, {"method": "r²SCAN, corrected for spin–orbit coupling", "program": "our DFT code", "structure_from": "r²SCAN", "spin_orbit_shift_from": {"formation energy": "r²SCAN+SOC in our DFT code", "cohesive energy": "r²SCAN+SOC in our DFT code"}, "values": {"formation energy": -0.827}, "vCPU_hours": 0.23, "longest_run": "Our DFT code, r²SCAN+SOC single point with density of states (18 atoms, 4×4×4 k-mesh, 8×8×8 k-mesh for the density of states): 52 s on 16 vCPUs (AMD EPYC)"}], "hybrid functionals": [{"method": "B3LYP", "program": "our DFT code", "values": {"formation energy": -0.85}, "vCPU_hours": 12, "longest_run": "Our DFT code, B3LYP relaxation (18 atoms, 4×4×4 k-mesh, 6 steps): 8.4 min on 32 vCPUs (Intel Xeon)"}, {"method": "HSE06", "program": "our DFT code", "values": {"formation energy": -0.936}, "vCPU_hours": 10, "longest_run": "Our DFT code, HSE06 single point (18 atoms, 4×4×4 k-mesh, spin-polarised): 6.3 min on 32 vCPUs (AMD EPYC)"}, {"method": "HSE06", "program": "VASP 6.6.1", "values": {"formation energy": -0.946}}, {"method": "HSE06+D3", "program": "our DFT code", "values": {"formation energy": -1.019}, "vCPU_hours": 9.6, "longest_run": "Our DFT code, HSE06+D3 relaxation (18 atoms, 4×4×4 k-mesh, 8 steps): 7.8 min on 32 vCPUs (AMD EPYC)"}, {"method": "HSEsol", "program": "our DFT code", "values": {"formation energy": -0.959}, "vCPU_hours": 10.0, "longest_run": "Our DFT code, HSEsol relaxation (18 atoms, 4×4×4 k-mesh, 7 steps): 7.9 min on 32 vCPUs (Intel Xeon)"}, {"method": "PBE0", "program": "our DFT code", "values": {"formation energy": -0.96}, "vCPU_hours": 14, "longest_run": "Our DFT code, PBE0 relaxation (18 atoms, 4×4×4 k-mesh, 6 steps): 15 min on 32 vCPUs (Intel Xeon)"}, {"method": "r²SCAN0", "program": "our DFT code", "values": {"formation energy": -1.025}, "vCPU_hours": 10, "longest_run": "Our DFT code, r²SCAN0 relaxation (18 atoms, 4×4×4 k-mesh, 6 steps): 5.8 min on 32 vCPUs (AMD EPYC)"}, {"method": "r²SCANh", "program": "our DFT code", "values": {"formation energy": -0.911}, "vCPU_hours": 6.2, "longest_run": "Our DFT code, r²SCANh relaxation (18 atoms, 4×4×4 k-mesh, 4 steps): 3.2 min on 32 vCPUs (AMD EPYC)"}, {"method": "HSE06, corrected for spin–orbit coupling", "program": "our DFT code", "structure_from": "HSE06", "spin_orbit_shift_from": {"formation energy": "r²SCAN+SOC in our DFT code"}, "values": {"formation energy": -0.93}, "vCPU_hours": 1.2, "longest_run": "Our DFT code, r²SCAN+SOC single point with density of states (18 atoms, 4×4×4 k-mesh, 8×8×8 k-mesh for the density of states): 4.3 min on 16 vCPUs (Intel Xeon)"}], "the RPA": [{"method": "RPA", "program": "VASP 6.6.1", "structure_from": "r²SCAN", "qualified_as": {"formation energy": "from hcp Zr and white Sn"}, "uncertainty_of_the_calculation": {"formation energy": 0.03, "cohesive energy": 0.13}, "notes": ["The RPA's orbitals, r²SCAN's and not PBEsol's, were chosen here partly because they matched measured energies and volumes slightly better, in tests that may have included this crystal."], "values": {"formation energy": -0.86, "cohesive energy": 6.35}}]}, "without_a_value": [{"methods": ["AM05 in VASP"], "why": "It gave no result. The electrons did not reach self-consistency."}, {"methods": ["revTPSS in VASP"], "why": "Our set-up doesn't run it."}, {"methods": ["r²SCAN-L in VASP"], "why": "Our set-up doesn't run it."}, {"methods": ["AFQMC on cohesion, on r²SCAN in our DFT code"], "why": "Our set-up doesn't run it: As it's set up here, AFQMC walks closed shells at one k-point, so it takes only an insulator without moments, and this crystal isn't one."}, {"methods": ["diffusion Monte Carlo on cohesion, on r²SCAN in our DFT code"], "why": "Our set-up doesn't run it: As it's set up here, diffusion Monte Carlo takes only an insulator without moments, and this crystal isn't one."}], "notes_on_the_results": {"notes_on_several_methods": [{"methods": ["r²SCAN", "r²SCAN, corrected for spin–orbit coupling"], "note": "Its formation energy is from ω-Zr (space group P6/mmm, lower in r²SCAN than its usual form), fcc Ir (space group Fm-3m) and grey Sn (space group Fd-3m)."}]}}